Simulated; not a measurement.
{"formula": "NbIr3", "space_group": "P6_3/mmc", "property": "Bader charges", "method": {"name": "r²SCAN, with Bader's analysis of the density", "program": "our DFT code", "known_error": "In our tests on over 100 crystals, our DFT code's and VASP's mean charges of an element differed by 0.01 e in the median, and by about 0.3 e at most, in perchlorates, where our DFT code's match a calculation with all the electrons."}, "notes": ["A Bader charge is not an oxidation state: in a salt it's usually smaller, and in an alloy it also counts how the atoms share the space.", "Our own script averages the atoms' charges, and gives any maximum of the density on a bond between two like atoms of a non-metal or metalloid to those atoms.", "Electrons between the atoms, as in an electride, count as an atom's unless the density has a maximum there.", "The values leave out spin–orbit coupling."], "caution": "The crystal's structure or ground state is in some doubt; see the notes after the results.", "structure": {"cell": {"a": 5.545, "c": 4.453}, "sites": [["Nb", "2c", "1/3", "2/3", 0.25], ["Ir", "6h", 0.836, 0.672, 0.25]], "relaxed_in": "r²SCAN", "starting_structure": "a calculated one from the Materials Project"}, "values": {"mean_charges_e": {"Nb": 1.65, "Ir": -0.55}, "mean_basin_volumes_Å3": {"Nb": 11.1, "Ir": 16.1}}, "ground_state": {"method": "r²SCAN", "program": "our DFT code", "energy_above_hull_meV_per_atom": 7, "magnetic_order": "none"}, "notes_on_the_results": {"notes": ["The remaining notes are on the crystal's structure and ground state.", "The crystal lies 7 meV per atom above another structure of this formula, one built by analogy with a form of NbRh₃, in space group P6_3/mmc too but with its atoms arranged differently."]}, "run_times": {"this_property": ["Our DFT code, r²SCAN single point with Bader charges (8 atoms, 891 k-points): 22 s on 4 vCPUs (AMD EPYC)."]}}